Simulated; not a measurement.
{"step": "CH3N(CH)CH2CN(CH3)CH3* → CH3N(CH)CH2CN(CH2)CH3* + H*", "face": "Co(0001)", "about": "Part of a network of reactions for the thermal atomic layer deposition of Co on itself. The slab was cut from the crystal at rev-vdW-DF2's lattice (a = 2.478, c = 4.003 Å), and is 6.0 Å thick, with its lowest 50% of atoms held. It's a magnet in rev-vdW-DF2, with up to 1.7 μB on an atom, and the learned potentials that proposed its structures take no spin. In rev-vdW-DF2's tests of this slab with Cl, CO and an adatom, a finer k-mesh than the energies' moved an energy of adsorption by up to 0.02 eV (1.2%), a wider cell (where the site was the same) by 0.01 eV (0.7%), and more held layers by 0.02 eV (0.9%), where the percentages are of those energies' mean size. r²SCAN+rVV10 makes the clean slab a stronger magnet than rev-vdW-DF2 does (1.80 μB an atom against 1.67), and can stand apart on it: counted from CH₄ and H₂, it puts a C atom 0.67 eV higher, against at most 0.13 on the pure metals without spin.", "method": "Plane-wave PAW DFT in our DFT code. rev-vdW-DF2 made the structures and vibrations, from starts that learned potentials proposed, and r²SCAN+rVV10, optB88-vdW and RPBE are single points on those structures. optB88-vdW is close kin to rev-vdW-DF2, so their agreement shows little, and RPBE has no dispersion, so it binds large fragments too weakly. A star marks what is adsorbed. Each fragment is alone in its cell on a clean face, where a film that grows is crowded and rough. Energies are electronic, with no zero-point energy unless they say so. The slab is Co64, with its lowest 32 atoms held, in a cell of 0.85 nm² by 22.5 Å, with a dipole correction. Its k-mesh is 2×2 shifted for structures and 3×3 shifted for energies, which are extrapolated from a Gaussian smearing of 0.2 eV. Each energy had a search for lower electronic states. rev-vdW-DF2's also tested for a magnet, and the other methods have spin only where it found one. Wavenumbers are with the slab held still, so by the reduced mass the stretch of a bond to one of its atoms is too low, by up to about half where that atom is much the lighter. Reactants and products are each at their lowest found, and apart, from runs that aren't among those timed here. Atoms count as bonded within 1.22 times the sum of their covalent radii plus 0.1 Å, and hollows of different stacking aren't told apart.", "search": "The learned potential PET-MAD began 18 scans and 40 guesses with the bonds half made, and refined the lowest, which it also tried at 24 other places. Another learned potential climbed from 32 copies of the lowest tops. DFT tried 2 of the lowest paths, and a lower one may exist. Moves between sites and conformers are taken to be faster than the step. One calculator jumped between all these structures, which is the likely cause of any warning on its trajectory's energy.", "known_errors": ["Against 15 barriers of small molecules on Ru, Rh, Ir and NiAl, derived from measurements (three are those of functionals that match molecular beams, one of them RPBE), the mean absolute error was 0.41 eV (46% of the mean size) in rev-vdW-DF2, 0.50 (55%) in r²SCAN+rVV10, 0.35 (39%) in optB88-vdW and 0.16 (18%) in RPBE. On average rev-vdW-DF2 put the 7 from the gas 0.56 eV (77%) too low, the 5 splittings on the surface 0.29 eV (31%) too low and the 3 recombinations 0.28 eV (22%) too high. In rev-vdW-DF2, 29 differences between them of over 0.2 eV (0.87 on average) were 58% off, and 86% had the right sign. So rev-vdW-DF2 missed our pass mark (0.2 eV and 25%, with differences under 50% off and 85% right in sign). RPBE met it. Trends between faces are barely tested. No measured case had a halogen, a precursor or a large ligand, or was on Mo or a silicide.", "A random 162 steps were searched again on PET-MAD alone, about three times as hard and from another seed. In rev-vdW-DF2 its top was over 0.1 eV lower (about 14% of a typical barrier) in 24, and that much higher in 11. Only 10 of the lower ones were converged saddles that lead to the products, and those were at most 0.5 eV lower.", "As a test of the program alone, VASP made r²SCAN+rVV10 single points on the same structures for 1099 steps of smaller fragments without spin. Its barriers differed from our DFT code's by a mean 0.004 eV (0.6% of their mean size), and by at most 0.03."], "outcome": "The top is a saddle that was converged on DFT's forces, with a negative curvature along its mode. DFT relaxations from its two sides gave the structures before and after it. Those could stop at 0.05 eV/Å, so either may be a shelf and no true minimum.", "top_above_the_reactants_eV": {"rev-vdW-DF2": 0.85, "r²SCAN+rVV10": 0.99, "optB88-vdW": 0.95, "RPBE": 1.03, "range": "0.18 eV, 19% of their mean size (0.14 eV without RPBE)"}, "reaction_energy_eV": {"rev-vdW-DF2": -0.01, "r²SCAN+rVV10": -0.14, "optB88-vdW": 0.13, "RPBE": 0.2, "range": "0.34 eV, 283% of their mean size (0.27 eV without RPBE)", "signs": "differ"}, "rates": {"about": "By transition-state theory, at kT/h over the highest in free energy of the top and the two sides, with no tunnelling, diffusion or count of equivalent paths. Where two fragments meet, a constant is per site, and is to be multiplied by both coverages. The adsorbate's atoms vibrate harmonically on a rigid slab, with imaginary modes and those under 50 cm⁻¹ raised to that, which understates the entropy of what is loosely bound.", "°C": [200, 300, 400], "forward": {"rev-vdW-DF2_zero_point_change_to_the_top_eV": -0.17, "rev-vdW-DF2_prefactor_over_the_top_at_300_°C_per_s": "4.5e+12", "log10_rate_constant_per_s": {"rev-vdW-DF2": [5.4, 6.7, 7.7], "r²SCAN+rVV10": [3.8, 5.4, 6.5], "optB88-vdW": [4.3, 5.8, 6.9], "RPBE": [3.4, 5.1, 6.3], "range": [2.0, 1.6, 1.4], "range_without_RPBE": [1.6, 1.3, 1.2]}}, "backward": {"rev-vdW-DF2_zero_point_change_to_the_top_eV": 0.01, "rev-vdW-DF2_prefactor_over_the_top_at_300_°C_per_s": "7.0e+12", "log10_rate_constant_per_s": {"rev-vdW-DF2": [3.5, 5.2, 6.3], "r²SCAN+rVV10": [0.6, 2.8, 4.3], "optB88-vdW": [3.9, 5.5, 6.6], "RPBE": [3.8, 5.4, 6.6], "range": [3.3, 2.7, 2.3], "range_without_RPBE": [3.3, 2.7, 2.3]}}}, "in_rev-vdW-DF2": {"apart": {"CH3N(CH)CH2CN(CH3)CH3*": "C to 3 Co (×2); H to 1 Co; N to 1 Co (×2)", "CH3N(CH)CH2CN(CH2)CH3*": "C to 3 Co (×3); H to 1 Co; N to 1 Co (×2)", "H*": "H to 3 Co"}, "along_the_path": {"before": {"eV_against_the_top_on_the_structures_mesh": -0.84, "parting_C13–H15_Å": 1.1, "bonded": "C to 3 Co (×2); H to 1 Co; N to 1 Co (×2)"}, "top": {"eV_against_the_top_on_the_structures_mesh": 0.0, "parting_C13–H15_Å": 1.49, "bonded": "C to 3 Co (×2); H to 1 Co (×2); N to 1 Co (×2); C to 1 Co"}, "after": {"eV_against_the_top_on_the_structures_mesh": -0.69, "parting_C13–H15_Å": 2.67, "bonded": "C to 3 Co (×3); H to 1 Co; N to 1 Co (×2); H to 2 Co"}}, "at_the_top": {"bonds_to_the_slab_Å": {"C1–Co(s)": [1.89, 1.89, 2.04], "H2–Co(s)": [1.77], "N3–Co(s)": [2.13], "C11–Co(s)": [1.93, 1.95, 2.37], "N12–Co(s)": [2.02], "C13–Co(s)": [2.13], "H15–Co(s)": [1.56]}, "own_bonds_Å": {"C1–H2": 1.17, "C1–N3": 1.42, "N3–C4": 1.46, "N3–C8": 1.46, "C8–C11": 1.52, "C11–N12": 1.47, "N12–C13": 1.47, "N12–C17": 1.48}, "bader_charge_e": -0.91, "bader_charges_e": {"C1": -0.1, "N3": -1.0, "C4": 0.32, "C8": 0.33, "C11": -0.03, "N12": -0.97, "C13": 0.14, "C17": 0.3}, "work_function_eV": {"clean": 5.21, "with_it": 3.37}, "d_band_centre_of_the_bonded_atoms_when_clean_eV": -1.39, "moment_of_the_cell_μB": {"clean": 106.89, "with_it": 102.97}, "largest_move_of_a_slab_atom_Å": 0.27, "wavenumbers_cm-1": "995i 107 123 142 178 186 202 218 247 279 285 304 335 364 386 424 481 522 560 573 592 675 770 823 885 938 952 1000 1028 1039 1088 1090 1111 1128 1159 1178 1185 1198 1258 1309 1377 1388 1407 1419 1421 1427 1433 1439 1742 2248 2828 2862 2893 2897 2917 2951 2981 2987 3015 3021", "structure_Å": "C1 0.00 0.00 1.35; H2 0.09 1.10 1.75; N3 -0.85 -0.79 2.17; C4 -1.74 -0.14 3.13; H5 -2.53 -0.85 3.43; H6 -2.22 0.73 2.65; H7 -1.18 0.20 4.03; C8 -0.12 -1.95 2.67; H9 0.44 -1.65 3.58; H10 -0.83 -2.75 2.95; C11 0.82 -2.36 1.54; N12 1.91 -3.25 1.94; C13 1.48 -4.65 2.11; H14 2.35 -5.29 2.31; H15 0.27 -4.78 1.25; H16 0.78 -4.75 2.97; C17 2.80 -2.78 3.02; H18 2.33 -2.90 4.01; H19 3.73 -3.37 2.99; H20 3.04 -1.72 2.84; Co(s) -1.34 -0.89 0.10; Co(s) -0.06 1.32 0.00; Co(s) 1.22 -0.94 0.26; Co(s) -0.08 -3.07 -0.01; Co(s) 2.48 -3.06 0.02; Co(s) 1.21 -5.22 0.08"}}, "doubts": ["Some of these results are doubtful; see the notes after them."], "notes_on_the_results": {"doubts": ["CH3N(CH)CH2CN(CH2)CH3* changes the cell's moment by -3.5 μB in rev-vdW-DF2, but by -1.1 in r²SCAN+rVV10, so their magnetic states may differ.", "The top changes the cell's moment by -3.9 μB in rev-vdW-DF2, but by -1.8 in r²SCAN+rVV10, so their magnetic states may differ."]}, "run_times": ["a search for a fragment's poses with the learned potential PET-MAD (84 atoms): 714 s on 16 vCPUs (AMD EPYC).", "a search for a step's saddles with the learned potential PET-MAD (84 atoms): 948 s on 16 vCPUs (AMD EPYC).", "rev-vdW-DF2 search for a saddle and its ends in our DFT code, with the learned potential PET-MAD choosing the steps (84 atoms): 972 s on 16 vCPUs (Intel Xeon).", "rev-vdW-DF2 relaxation of a slab in our DFT code (64 atoms): 82 s on 16 vCPUs (Intel Xeon).", "rev-vdW-DF2 single point on a slab in our DFT code, with a search for lower electronic states, 3 runs (64 to 84 atoms): 138 to 392 s each on 16 vCPUs (Intel Xeon).", "r²SCAN+rVV10 single point on a slab in our DFT code, with a search for lower electronic states, 2 runs (64 to 84 atoms): 241 to 860 s each on 16 vCPUs (AMD EPYC, Intel Xeon).", "optB88-vdW single point on a slab in our DFT code, with a search for lower electronic states, 2 runs (64 to 84 atoms): 277 to 377 s each on 16 vCPUs (Intel Xeon).", "RPBE single point on a slab in our DFT code, with a search for lower electronic states, 2 runs (64 to 84 atoms): 124 to 369 s each on 16 vCPUs (AMD EPYC, Intel Xeon).", "searches for saddles and their ends with a learned potential, and not DFT (84 atoms): 14 s on one shared H100.", "rev-vdW-DF2 force constants of an adsorbate by finite differences in our DFT code, 4 runs (84 atoms): 656 to 1,330 s each on 16 vCPUs (AMD EPYC, Intel Xeon)."]}